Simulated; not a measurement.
{"formula": "YMnSiN", "space_group": "P4/nmm", "property": "relaxed structure and formation energy", "method": {"name": "r²SCAN", "program": "dft", "known_error": "On magnetic metals in our tests, it missed measured formation enthalpies by 0.08 eV per atom and volumes by 2% on average. Its competing phases and elements may have used any of our builds. Put on one zero, their energies agreed within 0.13 meV per atom in nine of ten, but about one magnetic run in fifty ended in another state."}, "notes": ["The hull is built from a list of measured and predicted phases of these elements, in the same method. Most of those were relaxed by a learned potential and then loosely by DFT, which in a few left the potential's cell as it was.", "In our tests the cohesive energies of 22 transition metals missed by 0.4 eV per atom on average, and a compound carries its elements' errors in proportion.", "The states at the Fermi level are averaged over about 0.1 eV.", "Our list of phases has no other structure of this formula, so none was compared.", "r²SCAN can give a metal moments that are too large, or that the real one lacks, and can choose the wrong order."], "caution": "Some of these results are doubtful; see the notes after them.", "values": {"formation_energy_eV_per_atom": -1.053, "energy_above_hull_meV_per_atom": 103, "cohesive_energy_eV_per_atom": 5.25, "band_gap_eV": 0.0, "states_at_fermi_level_per_eV_per_atom": 0.42, "unenhanced_sommerfeld_coefficient_mJ_per_K2_per_mol_of_atoms": 0.99, "density_g_per_cm3": 5.43, "volume_Å3_per_atom": 14.22, "magnetic_order": "antiferromagnetic", "kind_of_order_is_decided_in_this_method": true, "net_moment_μB_per_formula_unit": 0.0, "dimensions_of_bonding": 3, "is_polar": false, "nearest_neighbours_Å": {"Si–N": 1.76, "Y–N": 2.3, "Mn–Si": 2.35}, "neighbours": {"Y": "5 N (1 at 2.30 and 4 at 2.59 Å), 4 Si at 2.99 Å, 4 Mn at 3.51 Å and 8 Y (4 at 3.63 and 4 at 3.65 Å)", "Mn": "4 Si at 2.35 Å and 4 Mn at 2.58 Å", "Si": "1 N at 1.76 Å, 4 Mn at 2.35 Å and 4 Y at 2.99 Å", "N": "1 Si at 1.76 Å and 5 Y (1 at 2.30 and 4 at 2.59 Å) [NSiY₅ octahedron, uneven bonds, angles 85 to 95°]"}, "shortest_distances_of_other_pairs_Å": {"Si–Si": 3.65}, "lowest_mixture_of_other_formulas": [{"formula": "YN", "space_group": "Fm-3m", "share_of_atoms": 0.323, "formation_energy_eV_per_atom": -1.959, "structure_is_from": "the Materials Project"}, {"formula": "YMn2Si2", "space_group": "I4/mmm", "share_of_atoms": 0.323, "formation_energy_eV_per_atom": -0.631, "structure_is_from": "the Materials Project"}, {"formula": "Mn5Si3", "space_group": "P6_3/mcm", "share_of_atoms": 0.194, "formation_energy_eV_per_atom": -0.378, "structure_is_from": "the Materials Project"}, {"formula": "Y3Si6N11", "space_group": "P4bm", "share_of_atoms": 0.161, "formation_energy_eV_per_atom": -1.534, "structure_is_from": "the Materials Project"}], "energy_above_that_mixture_meV_per_atom": 103}, "structure": {"origin_choice": 2, "cell": {"a": 3.648, "c": 8.546}, "sites": [["Y", "2c", 0.25, 0.25, 0.3508], ["Mn", "2a", 0.75, 0.25, 0], ["Si", "2c", 0.25, 0.25, 0.8266], ["N", "2c", 0.25, 0.25, 0.6202]], "relaxed_in": "r²SCAN", "before_relaxation": {"source": "a guess, made by putting other elements into a known structure and scaling its cell", "space_group": "P4/nmm", "origin_choice": 2, "cell": {"a": 3.774, "c": 8.078}, "sites": [["Y", "2c", 0.25, 0.25, 0.3366], ["Mn", "2a", 0.75, 0.25, 0], ["Si", "2c", 0.25, 0.25, 0.8548], ["N", "2c", 0.25, 0.25, 0.6378]]}}, "notes_on_the_results": {"notes": ["DFT reaches this structure both by itself and after a learned potential has taken the relaxation's first steps. No distortion of lower symmetry was looked for, except any that an order of spins or orbitals brings, so the crystal may be unstable against one.", "Through its 5 N, Y shares edges with 8 Y, and corners with 4 Y (Y–N–Y 169°). That count leaves out Mn and Si.", "The formation energy is relative to hcp Y (ferromagnetic in r²SCAN, unlike the real metal; the moments lower that metal by about 40 meV per Y atom), antiferromagnetic δ-Mn (lower in r²SCAN than its usual form), diamond Si and N₂ molecules.", "In its magnetic order, a distortion shifts atoms by up to 0.05 Å, which is averaged out in the structure that is given."]}, "run_times": {"relaxation_and_ground_state": ["The learned potential PET-OMat, first guess at the structure, which DFT may not use (8 atoms): 8 s on 4 vCPUs (Intel Xeon).", "r²SCAN single point, 13 runs (8 atoms): from 4 s (384 k-points, light settings) to 28 s (1,024 k-points, spin-polarised) on 4 vCPUs (AMD EPYC), summing to 2.6 min.", "r²SCAN single point, 19 runs (spin-polarised): from 9 s (16 atoms, 243 k-points, light settings) to 56 s (32 atoms, 256 k-points) on 16 vCPUs (AMD EPYC), summing to 5.9 min.", "r²SCAN relaxation, 7 runs (spin-polarised): from 14 s (8 atoms, 384 k-points, 7 steps) to 61 s (32 atoms, 105 k-points, 7 steps) on 16 vCPUs (AMD EPYC), summing to 3.0 min.", "r²SCAN relaxation (8 atoms, 128 k-points, spin-polarised, 5 steps): 17 s on 4 vCPUs (AMD EPYC).", "r²SCAN single point with band energies (32 atoms, 256 k-points, bands at 102 k-points, spin-polarised): 83 s on 16 vCPUs (AMD EPYC).", "Together these used 2.9 vCPU-hours."]}}